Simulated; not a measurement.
{"formula": "Li2B10H10", "space_group": "P6_422", "property": "refractive index and optical absorption", "method": {"name": "r²SCAN by independent particles, moved to HSE06's gap, without excitons, local fields, phonons or spin–orbit coupling", "program": "dft", "known_error": "In our tests on 54 crystals with direct gaps over 1.2 eV, it missed the refractive index measured below the gap by 3% on average, while Abbe numbers were about a quarter too high, and absorption near the edge was often only half the measured."}, "notes": ["The onsets share the error of HSE06's gap. In our tests on 19 crystals other than halides to which it gave over 6 eV, HSE06 missed the measured gap, mostly an edge of absorption, by 0.65 eV on average, and was usually too narrow.", "Coordinates of k are in the reciprocal axes of the conventional cell.", "The remaining notes are on the crystal's structure and ground state.", "The gap in r²SCAN is typically 20 to 30% too narrow, by our tests."], "structure": {"cell": {"a": 7.033, "c": 14.694}, "sites": [["Li", "6f", 0.5, 0, 0.2446], ["B", "6i", 0.3486, 0.6972, 0], ["B", "12k", 0.1215, 0.4902, 0.2517], ["B", "12k", 0.1245, 0.3925, 0.3668], ["H", "6i", 0.2504, 0.5008, 0], ["H", "12k", 0.0886, 0.2711, 0.6033], ["H", "12k", 0.1931, 0.4626, 0.1823]], "relaxed_in": "r²SCAN", "starting_structure": "a measured one, of the deuterated compound, from the Crystallography Open Database"}, "values": {"refractive_index_at_long_wavelengths": 1.79, "electronic_permittivity": 3.2, "refractive_index_at_589_nm": 1.82, "refractive_index_at_589_nm_by_polarisation": {"across c": 1.83, "along c": 1.8}, "birefringence_at_long_wavelengths": 0.03, "birefringence_at_589_nm": 0.036, "abbe_number": 35, "onset_of_direct_absorption_at_1_per_μm_eV": 6.1, "onset_above_band_gap_eV": 0.09, "onset_of_direct_absorption_at_10_per_μm_eV": 6.19, "direct_absorption_at_589_nm_per_μm": 0, "efficiency_of_an_ideal_solar_cell_0.5_μm_thick_by_direct_absorption_percent": 0.0}, "ground_state": {"method": "r²SCAN", "program": "dft", "energy_above_hull_meV_per_atom": 63, "magnetic_order": "none"}, "notes_on_the_results": {"notes": ["Every transition is moved up by 0.70 eV, which makes the least direct gap 6.04 eV, as in HSE06. The band gap in HSE06 is 6.01 eV, and without phonons nothing is absorbed between the two.", "The transition across r²SCAN's least direct gap, at a point near k = (0.33, 0.33, 0.39), is weak: its Kane energy 2|p|²/m is 0.01 eV, as a mean over polarisations (0.02 across c and 0.00 along c). That is summed over the 2 transitions within about 0.03 eV of the lowest. The first transition at that point whose mean Kane energy is 1 eV or more lies 0.33 eV higher.", "The polarisations' onsets lie close together: their spread, from where one reaches 1 per μm to where all do, is 0.01 eV.", "Up to 13 eV, the mean ε₂, smoothed, has peaks of 6.4 at 6.4 eV, 4.2 at 7.2 eV and 7.6 at 9.9 eV."]}, "run_times": {"this_property": ["HSE06 single point with band energies (66 atoms, 18 k-points, bands at 4 k-points): 80 s on 16 vCPUs (AMD EPYC).", "r²SCAN single point with independent-particle optics, 2 runs (66 atoms, 32 k-points): 17 s (1 k-point for the optics, 106 empty bands) and 4.6 min (155 empty bands) on 16 vCPUs (AMD EPYC).", "Together these used 99 vCPU-minutes."]}}